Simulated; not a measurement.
{"formula": "Pa2Am4O11", "space_group": "C2", "property": "relaxed structure and formation energy", "method": {"name": "r²SCAN", "program": "dft", "known_error": "On compounds of Pa to Cm in our tests, with or without rVV10, it missed over 50 measured formation enthalpies by 0.07 to 0.08 eV per atom and 147 volumes by 2.2% on average."}, "notes": ["DFT took every step of the relaxation. No distortion of lower symmetry was looked for, except any that an order of spins or orbitals brings, so the crystal may be unstable against one.", "The values with spin–orbit coupling rest on a further run, with no atom moved and the spins started along c. All the others leave it out. With Pa to Cm we haven't tested the coupling's effect on the formation energy against measurement, and it can differ much between functionals and between programs.", "The hull is built from a list of measured and predicted phases of these elements, in the same method. Most of those were relaxed by a learned potential and then loosely by DFT, which in a few left the potential's cell as it was.", "In our tests the cohesive energies of Th to Cm missed by up to 1 eV per atom.", "The density takes Am's mass number as 243.", "A label such as Am1 counts that element's sites, in the structure's order.", "Our list of phases has no other structure of this formula, so none was compared.", "Nearly all the compounds of Am from which the hull is built are copies of like elements' compounds, so a missing competing phase is likelier than usual.", "Few compounds of Pa have been made, so a missing competing phase is likelier than usual.", "A partly filled 5f shell has several states in r²SCAN, and a calculation can end in one that is up to 0.1 eV per atom above the lowest, with another gap and another ranking of the magnetic orders. In our tests against measurement, r²SCAN bound trivalent americium too weakly, by about 0.8 eV for each Am atom, and tetravalent by 0.4. So it can make americium divalent where it really isn't.", "The moments on americium are the spins alone, without the orbital moment. In trivalent americium, the usual kind, the orbital moment cancels the spin, so americium may really have no moment.", "Its two gaps alone don't show whether spin–orbit coupling has inverted the bands.", "With spin–orbit coupling a gap in r²SCAN is usually too narrow, unless the bands are inverted, so it needn't be nearer the real one than the gap without.", "r²SCAN can choose the wrong magnetic order, or give one to a crystal that really has none."], "caution": "Some of these results are doubtful; see the notes after them.", "structure": {"cell": {"a": 12.225, "b": 5.472, "c": 7.677, "beta": 108.04}, "sites": [["Pa", "4c", 0.1664, 0, 0.0851], ["Am", "4c", 0.0004, 0.5101, 0.241], ["Am", "4c", 0.1744, 0.978, 0.5867], ["O", "2a", 0, 0.2313, 0], ["O", "2a", 0, 0.7655, 0], ["O", "2b", 0, 0.7408, 0.5], ["O", "4c", 0.1617, 0.2441, 0.8316], ["O", "4c", 0.1612, 0.236, 0.33], ["O", "4c", 0.169, 0.7543, 0.3166], ["O", "4c", 0.1765, 0.744, 0.8529]], "relaxed_in": "r²SCAN", "before_relaxation": {"source": "a guess, made by putting other elements into another crystal's structure, with its cell estimated from like compounds, by learned potentials and a fit to DFT's volumes", "space_group": "C2", "cell": {"a": 12.478, "b": 5.491, "c": 7.575, "beta": 107.73}, "sites": [["Pa", "4c", 0.1616, 0, 0.079], ["Am", "4c", 0.0005, 0.5098, 0.2395], ["Am", "4c", 0.1789, 0.9622, 0.588], ["O", "2a", 0, 0.2277, 0], ["O", "2a", 0, 0.7634, 0], ["O", "2b", 0, 0.7385, 0.5], ["O", "4c", 0.1485, 0.2199, 0.8203], ["O", "4c", 0.1572, 0.2353, 0.3352], ["O", "4c", 0.1705, 0.751, 0.3075], ["O", "4c", 0.1812, 0.7271, 0.8594]]}}, "values": {"formation_energy_eV_per_atom": -3.581, "energy_above_hull_meV_per_atom": 37, "cohesive_energy_eV_per_atom": 6.71, "band_gap_eV": 0.23, "gap_is_direct": true, "least_direct_gap_eV": 0.23, "density_g_per_cm3": 10.95, "volume_Å3_per_atom": 14.36, "magnetic_order": "ferromagnetic", "kind_of_order_is_decided_in_this_method": false, "net_moment_μB_per_formula_unit": 24.0, "formation_energy_with_spin_orbit_eV_per_atom": -3.629, "band_gap_with_spin_orbit_eV": 0.05, "dimensions_of_bonding": 3, "is_polar": true, "nearest_neighbours_Å": {"Pa–O": 2.22, "Am–O": 2.32}, "neighbours": {"Pa": "8 O at 2.22 to 2.44 Å [PaO₈ cube]", "Am1 and Am2": "7 O at 2.32 to 2.42 Å", "O1, O2, O4 and O7": "2 Pa at 2.27 to 2.44 Å and 2 Am at 2.32 to 2.42 Å", "O3": "4 Am (2 at 2.36 and 2 at 2.41 Å)", "O5 and O6": "1 Pa at 2.22 to 2.30 Å and 3 Am at 2.33 to 2.40 Å"}, "shortest_distances_of_other_pairs_Å": {"Am–Am": 3.7, "Pa–Am": 3.73, "Pa–Pa": 3.87}, "lowest_mixture_of_other_formulas": [{"formula": "PaAmO4", "space_group": "R-3m", "share_of_atoms": 0.706, "formation_energy_eV_per_atom": -3.786, "structure_is_by_analogy": true}, {"formula": "Am2O3", "space_group": "Ia-3", "share_of_atoms": 0.294, "formation_energy_eV_per_atom": -3.215}], "energy_above_that_mixture_meV_per_atom": 37}, "notes_on_the_results": {"notes": ["Through its 8 O, Pa shares edges with 3 Pa and 9 Am. Through its 7 O, Am1 shares edges with 5 Pa and 4 Am, and corners with 3 Am. Through its 7 O, Am2 shares edges with 4 Pa and 5 Am, and corners with 3 Am.", "The formation energy is relative to tetragonal Pa, distorted double hcp Am (antiferromagnetic in r²SCAN, unlike the real metal) and O₂ molecules.", "The relaxed crystal is itself among the listed phases, one built by analogy with a form of Sm₄U₂O₁₁.", "Protactinium and americium have no stable isotopes, so this crystal is radioactive.", "The magnetic order is undecided, since the lowest states are too close to rank with confidence.", "The band gap is direct, at a point near k = (0, 0.39, 0). Both edges of the gap belong to the majority spin. r²SCAN puts the filled 5f levels of americium too high and the empty ones too low, so the real gap may be much wider than r²SCAN's, as it was by 1.5 to 2 eV in our tests of three dioxides. Here k is in the reciprocal axes of the conventional cell."]}, "run_times": {"relaxation_and_ground_state": ["r²SCAN single point (17 atoms, 36 k-points, spin-polarised): 3.7 min on 4 vCPUs (Intel Xeon).", "r²SCAN single point, 25 runs (spin-polarised): from 45 s (17 atoms, 72 k-points, light settings) to 3.2 min (34 atoms, 48 k-points, light settings) on 16 vCPUs, summing to 36 min.", "r²SCAN relaxation (17 atoms, 72 k-points, spin-polarised, 8 steps): 4.8 min on 16 vCPUs (Intel Xeon).", "r²SCAN single point with band energies, 3 runs (17 atoms, spin-polarised): from 44 s (50 k-points, bands at 15 k-points) to 3.8 min (196 k-points, bands at 157 k-points) on 16 vCPUs (Intel Xeon), summing to 6.5 min.", "r²SCAN+SOC single point with band energies, 2 runs (17 atoms, 50 k-points): 3.0 min (bands at 15 k-points) and 22 min (with a search for the band edges over many further k-points) on 16 vCPUs.", "Together these used 20 vCPU-hours."]}}